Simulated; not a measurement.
{"formula": "Cd2(C4O4)(OH)2", "space_group": "Pbca", "property": "effective masses", "method": {"name": "r²SCAN+rVV10 without spin–orbit coupling or phonons, as the bare bands' conductivity masses, averaged over each edge's carriers at 300 K", "program": "The DFT code and BoltzTraP2 26.3.1", "known_error": "We have no test on bands as narrow as its holes', whose masses depend strongly on the functional, and whose real carriers often hop as small polarons, while in our tests the electrons' masses of 12 semiconductors were 8% off HSE06's."}, "notes": ["A carrier's mass is the harmonic mean over directions.", "The distance to the next band is the least at one k-point, among the states within 0.1 eV of the edge.", "Coordinates of k are in the reciprocal axes of the conventional cell.", "The remaining notes are on the crystal's structure and ground state.", "The gap of an oxide of Zn, Cd, In or tetravalent Sn in r²SCAN+rVV10 is often half the real one."], "structure": {"cell": {"a": 5.797, "b": 15.785, "c": 6.858}, "sites": [["Cd", "8c", 0.0314, 0.1913, 0.1005], ["H", "8c", 0.2037, 0.6795, 0.7291], ["C", "8c", 0.0853, 0.0492, 0.4326], ["C", "8c", 0.1325, 0.541, 0.9603], ["O", "8c", 0.152, 0.7317, 0.6674], ["O", "8c", 0.1891, 0.1092, 0.3503], ["O", "8c", 0.2084, 0.0898, 0.9087]], "relaxed_in": "r²SCAN+rVV10", "starting_structure": "a measured one from the Crystallography Open Database"}, "values": {"electron_mass_mₑ": 0.54, "electron_masses_by_direction_mₑ": {"along a": 0.45, "along c": 0.46, "along b": 0.88}, "electron_density_of_states_mass_mₑ": 0.56, "effective_density_of_conduction_states_at_300_K_per_cm3": 1.1e+19, "conduction_bottom_at": "Γ", "distance_to_the_next_conduction_band_eV": 0.14, "hole_mass_mₑ": 8.2, "hole_masses_by_direction_mₑ": {"along a": 6.1, "along c": 7.2, "along b": 16}, "hole_density_of_states_mass_mₑ": 11, "effective_density_of_valence_states_at_300_K_per_cm3": 8.9e+20, "valence_top_at": "near k = (0, 0, 0.38)", "distance_to_the_next_valence_band_eV": 0.0}, "ground_state": {"method": "r²SCAN+rVV10", "program": "dft", "energy_above_hull_meV_per_atom": 245, "magnetic_order": "none"}, "run_times": {"this_property": ["r²SCAN+rVV10 single point with band energies, 7 runs (56 atoms, 18 k-points): from 10 s (bands at 1 k-point) to 2.7 min (bands at 320 k-points) on 16 vCPUs (AMD EPYC), summing to 8.5 min.", "BoltzTraP2, band interpolation and Boltzmann transport (56 atoms, 10 bands, 375 irreducible k-points): 10 s on 4 vCPUs (AMD EPYC).", "Together these used 2.3 vCPU-hours."]}}